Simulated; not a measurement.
{"formula": "IrCuGa4", "space_group": "I4_1/amd", "property": "relaxed structure and formation energy", "method": {"name": "r²SCAN", "program": "dft", "known_error": "On alloys and other crystals with few anions or none in our tests, it missed measured formation enthalpies by 0.05 eV per atom and volumes by 1.5% on average. Its competing phases and elements may have used any of our builds. Put on one zero, their energies agreed within 0.13 meV per atom in nine of ten, but about one magnetic run in fifty ended in another state."}, "notes": ["A learned potential took the relaxation's first steps, and DFT finished it. No distortion of lower symmetry was looked for, except any that an order of spins or orbitals brings, so the crystal may be unstable against one.", "The values with spin–orbit coupling rest on a further run, with no atom moved. All the others leave it out.", "The hull is built from a list of measured and predicted phases of these elements, in the same method. Most of those were relaxed by a learned potential and then loosely by DFT, which in a few left the potential's cell as it was.", "In our tests the cohesive energies of 22 transition metals missed by 0.4 eV per atom on average, and a compound carries its elements' errors in proportion.", "The states at the Fermi level are averaged over about 0.1 eV.", "The formation energy is relative to fcc Ir, fcc Cu and α-Ga.", "Our list of phases has no other structure of this formula, so none was compared."], "values": {"formation_energy_eV_per_atom": -0.271, "energy_above_hull_meV_per_atom": 39, "cohesive_energy_eV_per_atom": 4.0, "band_gap_eV": 0.0, "states_at_fermi_level_per_eV_per_atom": 0.37, "unenhanced_sommerfeld_coefficient_mJ_per_K2_per_mol_of_atoms": 0.87, "density_g_per_cm3": 8.99, "volume_Å3_per_atom": 16.45, "magnetic_order": "none", "formation_energy_with_spin_orbit_eV_per_atom": -0.265, "band_gap_with_spin_orbit_eV": 0.0, "states_at_fermi_level_with_spin_orbit_per_eV_per_atom": 0.37, "dimensions_of_bonding": 3, "is_polar": false, "nearest_neighbours_Å": {"Cu–Ga": 2.51, "Ir–Ga": 2.53}, "neighbours": {"Ir": "8 Ga at 2.53 Å [cube]", "Cu": "8 Ga at 2.51 Å [cube]", "Ga": "2 Cu at 2.51 Å, 2 Ir at 2.53 Å and 6 Ga at 2.85 to 2.96 Å"}, "lowest_mixture_of_other_formulas": [{"formula": "Ir4Ga9", "space_group": "I4_1/acd", "share_of_atoms": 0.542, "formation_energy_eV_per_atom": -0.486, "structure_is_by_analogy": true}, {"formula": "CuGa2", "space_group": "Fm-3m", "share_of_atoms": 0.375, "formation_energy_eV_per_atom": -0.099, "structure_is_by_analogy": true}, {"formula": "CuGa", "space_group": "C2/m", "share_of_atoms": 0.083, "formation_energy_eV_per_atom": -0.116, "structure_is_from": "our own calculations"}], "energy_above_that_mixture_meV_per_atom": 39}, "structure": {"origin_choice": 2, "cell": {"a": 5.778, "c": 11.828}, "sites": [["Ir", "4a", 0, 0.75, 0.125], ["Cu", "4b", 0, 0.25, 0.375], ["Ga", "16f", 0.2537, 0, 0]], "relaxed_in": "r²SCAN", "before_relaxation": {"source": "a calculated one from the Alexandria database", "space_group": "I4_1/amd", "origin_choice": 2, "cell": {"a": 5.872, "c": 11.922}, "sites": [["Ir", "4a", 0, 0.75, 0.125], ["Cu", "4b", 0, 0.25, 0.375], ["Ga", "16f", 0.2521, 0, 0]]}}, "notes_on_the_results": {"notes": ["The CuGa₂ in the mixture lies 21 meV per atom below a measured form, which is in space group P4/mmm (COD 1524302).", "No lower state came from starting with parallel or opposed spins."]}, "run_times": {"relaxation_and_ground_state": ["The learned potential PET-MAD, first guess at the structure, which DFT may not use (12 atoms): 10 s on 4 vCPUs (AMD EPYC).", "r²SCAN single point, 8 runs (12 atoms): from 8 s (6×6×6 k-mesh, light settings) to 24 s (144 k-points, spin-polarised, light settings) on 4 vCPUs, summing to 2.2 min.", "r²SCAN single point, 3 runs (24 atoms, spin-polarised, light settings): from 14 s (72 k-points) to 30 s (108 k-points) on 16 vCPUs (AMD EPYC), summing to 62 s.", "r²SCAN relaxation (12 atoms, 200 k-points, 5 steps): 9 s on 16 vCPUs (AMD EPYC).", "r²SCAN single point with band energies (12 atoms, 245 k-points, bands at 105 k-points): 10 s on 16 vCPUs (AMD EPYC).", "r²SCAN single point with density of states (12 atoms, 5×5×5 k-mesh, 10×10×10 k-mesh for the density of states): 9 s on 16 vCPUs (AMD EPYC).", "r²SCAN+SOC single point with density of states (12 atoms, 5×5×5 k-mesh, 10×10×10 k-mesh for the density of states): 26 s on 16 vCPUs (AMD EPYC).", "Together these used 40 vCPU-minutes."]}}